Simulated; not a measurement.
{"formula": "ScRh8", "space_group": "I4/mmm", "property": "Bader charges", "method": {"name": "r²SCAN, with Bader's analysis of the density", "program": "our DFT code", "known_error": "In our tests on over 100 crystals, our DFT code's and VASP's mean charges of an element differed by 0.01 e in the median, and by about 0.3 e at most, in perchlorates, where our DFT code's match a calculation with all the electrons."}, "notes": ["Sites are numbered by element in the order of the structure's list, and are given only where an element's atoms differ by 0.05 e or more.", "A Bader charge is not an oxidation state: in a salt it's usually smaller, and in an alloy it also counts how the atoms share the space.", "Our own script averages the atoms' charges, and gives any maximum of the density on a bond between two like atoms of a non-metal or metalloid to those atoms.", "Electrons between the atoms, as in an electride, count as an atom's unless the density has a maximum there."], "caution": "The crystal's structure or ground state is in some doubt; see the notes after the results.", "values": {"mean_charges_e": {"Sc": 1.59, "Rh": -0.2}, "charges_of_unlike_sites_e": {"Rh1": -0.24, "Rh2": -0.16}, "mean_basin_volumes_Å3": {"Sc": 9.1, "Rh": 14.9}}, "structure": {"cell": {"a": 8.17, "c": 3.845}, "sites": [["Sc", "2a", 0, 0, 0], ["Rh", "8h", 0.3293, 0.3293, 0], ["Rh", "8i", 0.3341, 0, 0]], "relaxed_in": "r²SCAN", "starting_structure": "a calculated one from the Open Quantum Materials Database"}, "ground_state": {"method": "r²SCAN", "program": "our DFT code", "energy_above_hull_meV_per_atom": 99, "magnetic_order": "ferromagnetic", "kind_of_order_is_decided_in_this_method": false}, "notes_on_the_results": {"notes": ["The remaining notes are on the crystal's structure and ground state.", "The magnetic order is undecided, since the lowest states are too close to rank with confidence. DFT often gives a metal weak moments that the real one lacks, so this one's may not be real."]}, "run_times": {"this_property": ["Our DFT code, r²SCAN single point with Bader charges (9 atoms, 648 k-points, spin-polarised): 91 s on 4 vCPUs (Intel Xeon)."]}}